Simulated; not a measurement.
{"formula": "RhPt9In2", "space_group": "P4/mmm", "property": "magnetic ground state among collinear orders", "method": {"name": "r²SCAN", "program": "dft", "known_error": "On metals with no moment on V to Ni or in an f shell in our tests, it told rightly whether a magnet has a net moment or is an antiferromagnet in 4 of 7, gave moments to 7 of 18 that have no magnetic order, and made weak magnets' moments several times too large. Its competing phases and elements may have used any of our builds. Put on one zero, their energies agreed within 0.13 meV per atom in nine of ten, but about one magnetic run in fifty ended in another state."}, "notes": ["The moments are spins alone, and a site's is that within a sphere whose radius is about 0.4 of its atom's shortest bond.", "A label such as Pt1 counts that element's sites, in the structure's order.", "The values with spin–orbit coupling rest on a further run, with no atom moved and the spins started along c. All the others leave it out.", "The magnetic orders were compared without spin–orbit coupling, which is strong on Rh, and can change which is lowest.", "r²SCAN can give a metal moments that are too large, or that the real one lacks, and can choose the wrong order."], "caution": "Some of these results are doubtful; see the notes after them.", "values": {"magnetic_order": "ferromagnetic", "kind_of_order_is_decided_in_this_method": true, "net_moment_μB_per_formula_unit": 2.68, "magnetisation_T": 0.16, "site_moments_μB": {"Rh": 1.11, "Pt1": 0.32, "Pt2": 0.05, "Pt3": 0.09, "Pt4": 0.27}, "spin_polarisation_at_fermi_level_percent": -10, "with_spin_orbit": {"sizes_of_spin_moments_μB": {"Rh": 1.03, "Pt": {"from": 0.03, "to": 0.28}}, "net_spin_moment_μB_per_formula_unit": 2.29}, "without_it_on_the_same_k_points": {"sizes_of_spin_moments_μB": {"Rh": 1.21, "Pt": {"from": 0.05, "to": 0.37}}, "net_spin_moment_μB_per_formula_unit": 2.9}, "list_of_orders": [{"order": "parallel spins", "energy_meV_per_magnetic_atom": 0}, {"order": "spins opposed in none of the Rh–Rh pairs at 3.99 Å and all at 11.92 Å", "energy_meV_per_magnetic_atom": 10.4}, {"order": "spins opposed in all of the Rh–Rh pairs at 3.99 Å and all at 11.92 Å", "energy_meV_per_magnetic_atom": 36}, {"order": "spins opposed in all of the Rh–Rh pairs at 3.99 Å and none at 11.92 Å", "energy_meV_per_magnetic_atom": 37}]}, "structure": {"cell": {"a": 3.987, "c": 11.924}, "sites": [["Rh", "1a", 0, 0, 0], ["Pt", "1c", 0.5, 0.5, 0], ["Pt", "2e", 0, 0.5, 0.5], ["Pt", "2h", 0.5, 0.5, 0.3301], ["Pt", "4i", 0, 0.5, 0.1604], ["In", "2g", 0, 0, 0.331]], "relaxed_in": "r²SCAN", "starting_structure": "a calculated one from the Alexandria database"}, "ground_state": {"method": "r²SCAN", "program": "dft", "energy_above_hull_meV_per_atom": 16}, "notes_on_the_results": {"notes": ["By their coarse meshes of k-points, the list's energies can be several meV off.", "The polarisation is averaged over about 0.1 eV, and is negative since it favours the minority spin.", "This is the lowest state found from eight collinear starts. The list's distances and energies, per Rh, are from rougher runs with fewer k-points, on the structure relaxed from parallel spins. With the full k-points, and relaxed only where that promised a gain, the best other state lies 4.4 meV per Rh higher. The list leaves out further states, from +41 up."]}}